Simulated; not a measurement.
{"series": "Ga through openings in monolayer 1H-MoTe₂", "what_changes": "the opening", "about": "These values are gathered from the members' own records, and the series may have further members that aren't given here. A pair of members is compared in the methods that have both. The methods disagree on it if two put it in opposite orders, each by more than any stated margin, and it's otherwise too close to tell if one is within that margin. Signs are counted likewise. A percentage is null where the mean size is within the margin. Agreement between methods doesn't show that they're right.", "quantities": [{"quantity": "the barrier for one neutral atom to pass through, from where it lands on the upper face (0 where it falls into the opening; a low one can hide a deep trap, as it leaves out the energy to get away), in eV", "methods_and_checks": ["Plane-wave PAW DFT in our DFT code, on a neutral, free-standing sheet. r²SCAN+rVV10 (in TaS₂ and NbS₂, rev-vdW-DF2) relaxed the minima and paths, which the learned potential PET-MAD-S 1.6 proposed, and the other functionals are single points at its structures. The barriers are unchecked, as we found no measured one for a metal's passage through a known opening. Against related measurements, mostly on supported sheets or bulk crystals, r²SCAN+rVV10 missed two of our marks. Taking a top under the free atom's energy plus 0.3 eV as passable, it gave 4 of 5 reported outcomes (3 of them inferred with DFT's help), but not the only one that was blocked, Au at bilayer silica. For K on graphene it gave a binding 46% (0.46 eV) stronger, and a height just over 7% lower, than those on graphite, against marks of 25% and 7%. It met our marks on 6 bond lengths in graphene's holes (1.2% off on average; 4 are EXAFS fits of N-doped carbon powders) and on adatoms' sites and magnetism (5 of 6 right, but not Co's site). The search can miss a lower path or minimum. A second one, with other random starts and twice the effort, moved 5 of 58 random cases' barriers by over 0.1 eV: one down by 0.4 eV (53%), and four up by 8 to 14%. Another learned potential led DFT to a barrier over 0.1 eV lower in 2 of 27 (by 4 to 5%), and to such a deeper minimum in 1 of 28 (by 7% of its binding). Cells about twice as large moved 10 barriers by 0.05 eV on average (1.5% of their mean, but 45% of the smallest), and their binding energies by up to 7%, though the cases that depend most on the k-mesh weren't among them. In 4 cases VASP, on the same structures, differed by up to 0.02 eV in the barrier (at most 8%) and up to 0.13 eV in the binding energy (29% of that one)."], "members": [{"member": "O in place of one Te of the upper face", "r²SCAN+rVV10": 2.51, "HSE06+rVV10": 2.65, "rev-vdW-DF2": 2.73, "RPBE": 2.51}, {"member": "no defect", "r²SCAN+rVV10": 2.08, "HSE06+rVV10": 2.2, "rev-vdW-DF2": 2.24, "RPBE": 2.27}, {"member": "one Mo vacancy", "note": "A trap lies on the path, out of which the atom has to climb about 2.1 eV in r²SCAN+rVV10, more than the barrier from above. The highest hop stays outside the sheet, on one face, so the crossing itself is easier than the barrier. In r²SCAN+rVV10 the cell's moment is 3 μB at the upper landing and 5 at the top, so the barrier assumes that the spin changes freely on the way. In r²SCAN+rVV10 the opening holds the atom 2.6 eV more tightly than the perfect sheet does, so getting away costs more than passing.", "r²SCAN+rVV10": 0.31, "HSE06+rVV10": 0.3, "rev-vdW-DF2": 0.28, "RPBE": 0.26}, {"member": "one Te vacancy in the upper face", "r²SCAN+rVV10": 3.46, "HSE06+rVV10": 3.7, "rev-vdW-DF2": 3.43, "RPBE": 3.28}, {"member": "two Te vacancies, one in each face and as close as they can be", "note": "A trap lies on the path, out of which the atom has to climb about 1.0 eV in r²SCAN+rVV10, more than the barrier from above. In r²SCAN+rVV10 the opening holds the atom 1.7 eV more tightly than the perfect sheet does, so getting away costs more than passing.", "r²SCAN+rVV10": 0.3, "HSE06+rVV10": 0.27, "rev-vdW-DF2": 0.53, "RPBE": 0.53}], "agreement": {"margin": 0.1, "all methods": {"on_each_member's_sign": {"agree": 5, "disagree": 0}, "on_each_pair's_order": {"agree": 9, "disagree": 0, "too_close_to_tell": 1}}, "HSE06+rVV10 against r²SCAN+rVV10": {"on_each_member's_sign": {"agree": 5, "disagree": 0}, "on_each_pair's_order": {"agree": 9, "disagree": 0, "too_close_to_tell": 1}, "mean_difference": 0.092, "mean_absolute_difference_as_percent_of_the_mean_size": 6.2, "mean_absolute_difference_in_changes_between_members_as_percent_of_their_mean_size": 8.1}, "rev-vdW-DF2 against r²SCAN+rVV10": {"on_each_member's_sign": {"agree": 5, "disagree": 0}, "on_each_pair's_order": {"agree": 9, "disagree": 0, "too_close_to_tell": 1}, "mean_difference": 0.11, "mean_absolute_difference_as_percent_of_the_mean_size": 7.7, "mean_absolute_difference_in_changes_between_members_as_percent_of_their_mean_size": 9.0}, "RPBE against r²SCAN+rVV10": {"on_each_member's_sign": {"agree": 5, "disagree": 0}, "on_each_pair's_order": {"agree": 9, "disagree": 0, "too_close_to_tell": 1}, "mean_difference": 0.038, "mean_absolute_difference_as_percent_of_the_mean_size": 7.5, "mean_absolute_difference_in_changes_between_members_as_percent_of_their_mean_size": 12.4}}}, {"quantity": "the atom's binding energy in the deepest minimum that was found at the opening with the sheet's atoms in their places, from the free atom (positive where it binds), in eV", "methods_and_checks": ["Plane-wave PAW DFT in our DFT code, on a neutral, free-standing sheet. r²SCAN+rVV10 (in TaS₂ and NbS₂, rev-vdW-DF2) relaxed the minima and paths, which the learned potential PET-MAD-S 1.6 proposed, and the other functionals are single points at its structures. The barriers are unchecked, as we found no measured one for a metal's passage through a known opening. Against related measurements, mostly on supported sheets or bulk crystals, r²SCAN+rVV10 missed two of our marks. Taking a top under the free atom's energy plus 0.3 eV as passable, it gave 4 of 5 reported outcomes (3 of them inferred with DFT's help), but not the only one that was blocked, Au at bilayer silica. For K on graphene it gave a binding 46% (0.46 eV) stronger, and a height just over 7% lower, than those on graphite, against marks of 25% and 7%. It met our marks on 6 bond lengths in graphene's holes (1.2% off on average; 4 are EXAFS fits of N-doped carbon powders) and on adatoms' sites and magnetism (5 of 6 right, but not Co's site). The search can miss a lower path or minimum. A second one, with other random starts and twice the effort, moved 5 of 58 random cases' barriers by over 0.1 eV: one down by 0.4 eV (53%), and four up by 8 to 14%. Another learned potential led DFT to a barrier over 0.1 eV lower in 2 of 27 (by 4 to 5%), and to such a deeper minimum in 1 of 28 (by 7% of its binding). Cells about twice as large moved 10 barriers by 0.05 eV on average (1.5% of their mean, but 45% of the smallest), and their binding energies by up to 7%, though the cases that depend most on the k-mesh weren't among them. In 4 cases VASP, on the same structures, differed by up to 0.02 eV in the barrier (at most 8%) and up to 0.13 eV in the binding energy (29% of that one)."], "members": [{"member": "O in place of one Te of the upper face", "r²SCAN+rVV10": 2.18, "HSE06+rVV10": 2.46, "rev-vdW-DF2": 1.96, "RPBE": 1.27}, {"member": "no defect", "r²SCAN+rVV10": 1.39, "HSE06+rVV10": 1.64, "rev-vdW-DF2": 1.24, "RPBE": 0.76}, {"member": "one Mo vacancy", "r²SCAN+rVV10": 4.02, "HSE06+rVV10": 4.32, "rev-vdW-DF2": 3.56, "RPBE": 3.02}, {"member": "one Te vacancy in the upper face", "r²SCAN+rVV10": 3.56, "HSE06+rVV10": 3.91, "rev-vdW-DF2": 3.15, "RPBE": 2.47}, {"member": "two Te vacancies, one in each face and as close as they can be", "note": "In its deepest minimum the guest has taken the site of one Mo, which it has pushed 2.0 Å away. That minimum still counts, as that atom keeps at least half of its bonds.", "r²SCAN+rVV10": 3.06, "HSE06+rVV10": 3.75, "rev-vdW-DF2": 2.62, "RPBE": 1.94}], "agreement": {"margin": 0.1, "all methods": {"on_each_member's_sign": {"agree": 5, "disagree": 0}, "on_each_pair's_order": {"agree": 10, "disagree": 0}}, "HSE06+rVV10 against r²SCAN+rVV10": {"on_each_member's_sign": {"agree": 5, "disagree": 0}, "on_each_pair's_order": {"agree": 10, "disagree": 0}, "mean_difference": 0.374, "mean_absolute_difference_as_percent_of_the_mean_size": 13.2, "mean_absolute_difference_in_changes_between_members_as_percent_of_their_mean_size": 14.3}, "rev-vdW-DF2 against r²SCAN+rVV10": {"on_each_member's_sign": {"agree": 5, "disagree": 0}, "on_each_pair's_order": {"agree": 10, "disagree": 0}, "mean_difference": -0.336, "mean_absolute_difference_as_percent_of_the_mean_size": 11.8, "mean_absolute_difference_in_changes_between_members_as_percent_of_their_mean_size": 12.7}, "RPBE against r²SCAN+rVV10": {"on_each_member's_sign": {"agree": 5, "disagree": 0}, "on_each_pair's_order": {"agree": 10, "disagree": 0}, "mean_difference": -0.95, "mean_absolute_difference_as_percent_of_the_mean_size": 33.4, "mean_absolute_difference_in_changes_between_members_as_percent_of_their_mean_size": 17.5}}}]}